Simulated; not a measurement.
{"material": "amorphous Mg₀.₉Ca₀.₁O₁ on 4H-SiC", "family": "amorphous insulators on GaN and silicon carbide", "design": {"channel": "4H-SiC", "host": "Mg", "guest": "Ca", "share": 0.1, "nitrogen": 0}, "what": "one cell of amorphous Mg₀.₉Ca₀.₁O₁", "formula": "Ca7Mg58O65", "method": "Quenched from the melt with the learned potential PET-MAD, which also gave the vibrations, and relaxed with its cell in r²SCAN (our DFT code). The gap with vibrations is from one snapshot, so its difference from the gap at rest is noisy. A gap is at Γ. It passes over one filled level for every 20 anions, and up to as many empty ones that are spread over fewer than ten atoms. The optical permittivity is from r²SCAN in VASP.", "check_against_measurements": {"summary": "Barriers for holes were compared with 18 photoemission values from three groups, mostly of simple oxides on GaN. A change of insulator within one group's values was 0.63 eV off, against 1.03 eV for predicting no change, but among the metal oxides alone it was hardly better than predicting no change. Barriers for electrons failed the same check (1.6 eV off, no better than no change), and oxynitrides, the interface's own dipole and the other properties are unchecked.", "properties": {"barrier for holes": {"bar": "missed, with an error in a change of 0.63 eV, where 0.5 was allowed and predicting no change gives 1.03", "least_change_taken_as_resolved": "0.65 eV"}}, "failed": {"barrier for electrons": "an error in a change of 1.63 eV, against a bar of 0.50 and 1.60 for predicting no change"}}, "known_limit": "Against 12 measured cases on GaN and SiC, ten of this method's conduction edges were within about 0.8 eV, as often high as low. MgO's was about 3 eV too low, and that of an oxide of Al and Ti 1.5 eV too high. So a change in the barrier for electrons between insulators was no better than predicting none.", "caveats": ["By our own rule, a cell is partly crystallised if its cations' strongest Bragg peak is over half a perfect crystal's. Glassy ones have 0.15 to 0.4 of it, and some lie between.", "The hybrid's gaps of these glasses can miss those of real films by about 2 eV either way. Silica's is 9.9 eV against a measured 8.9 (Afanas'ev and Stesmans, 2000), and MgO's barriers on GaN are 2.3 eV for holes and 0.1 for electrons, against a measured 1.2 and 2.8 (Supardan and colleagues, 2019)."], "quench_ps": 14.1, "partly_crystallised": false, "density_g_cm3": 2.846, "optical_permittivity_zz": 2.908, "gap_ev": {"r2scan": 3.195, "hse06": 4.149, "dielectric_dependent_pbe0": 5.747, "dielectric_dependent_pbe0_with_vibrations": 5.729}, "cations": {"Ca": {"anions_around": 5.286, "median_bond_angstrom": 2.321}, "Mg": {"anions_around": 4.5, "median_bond_angstrom": 2.027}}, "largest_force_left_ev_angstrom": 0.054, "structure_from_learned_potential": {"lattice_angstrom": [[11.682, 0.0, 0.0], [0.0, 11.682, 0.0], [0.0, 0.0, 11.682]], "sites_fractional": [["Mg", 0.4928, 0.2392, 0.7381], ["O", 0.4778, 0.1332, 0.2075], ["O", 0.0912, 0.9188, 0.0706], ["O", 0.2096, 0.5552, 0.5227], ["Mg", 0.9997, 0.0334, 0.9964], ["O", 0.8303, 0.2091, 0.4977], ["O", 0.7921, 0.3172, 0.8317], ["Mg", 0.0301, 0.954, 0.4755], ["O", 0.0175, 0.4139, 0.8505], ["Ca", 0.0875, 0.6819, 0.4549], ["Mg", 0.5507, 0.6247, 0.9678], ["Mg", 0.4803, 0.1121, 0.0362], ["Mg", 0.1998, 0.6103, 0.6827], ["Mg", 0.3779, 0.2382, 0.4377], ["Mg", 0.4177, 0.7753, 0.2564], ["Mg", 0.2582, 0.8669, 0.6612], ["O", 0.2097, 0.994, 0.7605], ["O", 0.1429, 0.8487, 0.5377], ["Mg", 0.3649, 0.6134, 0.4476], ["Mg", 0.8049, 0.779, 0.5662], ["O", 0.3088, 0.0757, 0.042], ["O", 0.7296, 0.4692, 0.4895], ["O", 0.9098, 0.9127, 0.5778], ["O", 0.8049, 0.53, 0.7106], ["Mg", 0.4708, 0.8168, 0.6072], ["Mg", 0.6483, 0.7514, 0.7615], ["O", 0.9661, 0.9465, 0.3113], ["Mg", 0.1985, 0.6385, 0.18], ["O", 0.3675, 0.8759, 0.9514], ["O", 0.6276, 0.7415, 0.5821], ["O", 0.1103, 0.7204, 0.7818], ["Ca", 0.6535, 0.1669, 0.4734], ["O", 0.459, 0.5109, 0.5595], ["O", 0.7495, 0.0889, 0.2846], ["Mg", 0.3305, 0.9282, 0.4219], ["Mg", 0.5612, 0.2836, 0.2267], ["O", 0.3882, 0.2533, 0.6088], ["Mg", 0.056, 0.7965, 0.9386], ["O", 0.9716, 0.3851, 0.5822], ["O", 0.5219, 0.3642, 0.8479], ["Ca", 0.876, 0.7637, 0.2798], ["Mg", 0.6555, 0.5717, 0.6111], ["O", 0.0653, 0.7087, 0.2647], ["O", 0.2921, 0.0984, 0.386], ["O", 0.2736, 0.4645, 0.7417], ["O", 0.8557, 0.0856, 0.0627], ["Mg", 0.281, 0.3873, 0.1354], ["O", 0.5356, 0.8725, 0.762], ["Mg", 0.1475, 0.2011, 0.3623], ["O", 0.0642, 0.1728, 0.9402], ["O", 0.8355, 0.5862, 0.1863], ["Mg", 0.3315, 0.018, 0.8691], ["Mg", 0.8977, 0.6574, 0.772], ["O", 0.9797, 0.9357, 0.8553], ["Mg", 0.4362, 0.5768, 0.7247], ["O", 0.1324, 0.2246, 0.6981], ["Mg", 0.9873, 0.2134, 0.5932], ["Mg", 0.3673, 0.4262, 0.8822], ["O", 0.7944, 0.8316, 0.1266], ["O", 0.5266, 0.2909, 0.3909], ["Mg", 0.7806, 0.4405, 0.118], ["Mg", 0.6001, 0.7429, 0.4077], ["Mg", 0.9049, 0.3989, 0.7335], ["O", 0.9675, 0.5044, 0.3953], ["O", 0.5071, 0.6952, 0.122], ["O", 0.9086, 0.3433, 0.0825], ["O", 0.6205, 0.1605, 0.6598], ["Mg", 0.685, 0.4562, 0.8257], ["Mg", 0.708, 0.1049, 0.9838], ["O", 0.5702, 0.5768, 0.3429], ["O", 0.9198, 0.6819, 0.9418], ["Mg", 0.1019, 0.8736, 0.2299], ["Mg", 0.624, 0.8171, 0.1266], ["O", 0.6522, 0.7586, 0.9505], ["Mg", 0.2613, 0.9105, 0.0709], ["O", 0.2803, 0.8948, 0.2414], ["Mg", 0.0461, 0.3216, 0.1749], ["Mg", 0.9059, 0.1151, 0.3825], ["Mg", 0.3156, 0.4041, 0.5859], ["Mg", 0.8826, 0.5313, 0.5474], ["Mg", 0.072, 0.0927, 0.7866], ["Mg", 0.5801, 0.0282, 0.7503], ["O", 0.9197, 0.1311, 0.7214], ["O", 0.4217, 0.7735, 0.4336], ["O", 0.5744, 0.8656, 0.2809], ["O", 0.9652, 0.2495, 0.2988], ["Mg", 0.0242, 0.8165, 0.6681], ["O", 0.2488, 0.3502, 0.967], ["O", 0.1223, 0.4791, 0.1618], ["O", 0.8074, 0.7999, 0.746], ["Ca", 0.8056, 0.8751, 0.9316], ["Mg", 0.5645, 0.4405, 0.4448], ["O", 0.3309, 0.6155, 0.2742], ["Mg", 0.7378, 0.5503, 0.3356], ["Mg", 0.765, 0.1835, 0.738], ["Mg", 0.0998, 0.4278, 0.4804], ["O", 0.2273, 0.3257, 0.4473], ["Mg", 0.8115, 0.2249, 0.1804], ["Mg", 0.529, 0.8817, 0.9282], ["O", 0.1984, 0.239, 0.1891], ["Mg", 0.3172, 0.0961, 0.2195], ["O", 0.6778, 0.5067, 0.0], ["O", 0.5989, 0.9817, 0.0529], ["O", 0.955, 0.6746, 0.5999], ["O", 0.7725, 0.703, 0.4142], ["O", 0.6418, 0.2343, 0.0709], ["O", 0.735, 0.3667, 0.2631], ["O", 0.1715, 0.6978, 0.0278], ["O", 0.5962, 0.5918, 0.7676], ["Mg", 0.9918, 0.5522, 0.2422], ["Ca", 0.2944, 0.7199, 0.8855], ["Ca", 0.062, 0.5415, 0.9772], ["O", 0.4728, 0.1072, 0.8587], ["Mg", 0.9329, 0.2846, 0.9291], ["O", 0.4088, 0.5798, 0.9029], ["O", 0.4562, 0.4014, 0.1371], ["Mg", 0.843, 0.982, 0.1909], ["Mg", 0.1602, 0.3443, 0.805], ["Mg", 0.5988, 0.0224, 0.2282], ["O", 0.0582, 0.1137, 0.4751], ["O", 0.375, 0.9548, 0.5807], ["O", 0.7312, 0.0349, 0.8322], ["Mg", 0.2036, 0.1993, 0.0211], ["Ca", 0.2515, 0.1152, 0.6004], ["O", 0.3404, 0.7161, 0.6854], ["Mg", 0.4753, 0.5556, 0.2081], ["Mg", 0.5681, 0.3692, 0.0075], ["Mg", 0.8616, 0.9737, 0.7276], ["Mg", 0.8547, 0.3499, 0.4071], ["Mg", 0.7854, 0.6615, 0.0389]]}, "structure_after_r2scan": {"lattice_angstrom": [[11.503, 0.021, -0.233], [0.021, 11.84, -0.136], [-0.233, -0.136, 11.702]], "sites_fractional": [["Mg", 0.4925, 0.2372, 0.7389], ["O", 0.4834, 0.1337, 0.2093], ["O", 0.0895, 0.9205, 0.0764], ["O", 0.2049, 0.5591, 0.5171], ["Mg", 0.0022, 0.0348, 0.996], ["O", 0.8326, 0.2142, 0.4922], ["O", 0.7902, 0.3184, 0.8289], ["Mg", 0.0247, 0.9525, 0.4845], ["O", 0.0159, 0.4153, 0.852], ["Ca", 0.0747, 0.6846, 0.4595], ["Mg", 0.551, 0.6235, 0.9649], ["Mg", 0.4836, 0.1142, 0.0378], ["Mg", 0.192, 0.6127, 0.679], ["Mg", 0.3768, 0.2417, 0.4373], ["Mg", 0.4197, 0.7691, 0.2553], ["Mg", 0.2631, 0.872, 0.6549], ["O", 0.2092, 0.9944, 0.7555], ["O", 0.1328, 0.8428, 0.5491], ["Mg", 0.3597, 0.6154, 0.4452], ["Mg", 0.8054, 0.773, 0.5728], ["O", 0.3072, 0.0798, 0.0411], ["O", 0.7295, 0.4696, 0.4892], ["O", 0.9032, 0.9095, 0.5817], ["O", 0.8043, 0.5304, 0.7122], ["Mg", 0.4721, 0.8128, 0.6032], ["Mg", 0.6495, 0.7477, 0.7638], ["O", 0.9693, 0.9441, 0.315], ["Mg", 0.1979, 0.6415, 0.1842], ["O", 0.3654, 0.8798, 0.9511], ["O", 0.6292, 0.7347, 0.5838], ["O", 0.1014, 0.7075, 0.7936], ["Ca", 0.6523, 0.1733, 0.4764], ["O", 0.4593, 0.5136, 0.5557], ["O", 0.7545, 0.0878, 0.2812], ["Mg", 0.3455, 0.9342, 0.4105], ["Mg", 0.5654, 0.2837, 0.2266], ["O", 0.3879, 0.2562, 0.6069], ["Mg", 0.0551, 0.796, 0.9482], ["O", 0.9767, 0.3874, 0.5861], ["O", 0.5203, 0.3651, 0.8454], ["Ca", 0.8741, 0.7669, 0.2827], ["Mg", 0.6515, 0.5681, 0.6139], ["O", 0.0647, 0.7082, 0.2678], ["O", 0.2938, 0.1018, 0.3795], ["O", 0.2699, 0.4675, 0.7344], ["O", 0.8574, 0.0796, 0.0641], ["Mg", 0.2825, 0.3948, 0.1336], ["O", 0.5361, 0.87, 0.7594], ["Mg", 0.1421, 0.1981, 0.3645], ["O", 0.0604, 0.1724, 0.9399], ["O", 0.8324, 0.5868, 0.1886], ["Mg", 0.328, 0.0201, 0.8727], ["Mg", 0.9052, 0.655, 0.7766], ["O", 0.9834, 0.9325, 0.8552], ["Mg", 0.4312, 0.5794, 0.7234], ["O", 0.1337, 0.2218, 0.7021], ["Mg", 0.986, 0.2138, 0.5945], ["Mg", 0.3665, 0.4294, 0.8776], ["O", 0.7948, 0.8308, 0.1271], ["O", 0.5245, 0.2954, 0.3894], ["Mg", 0.7809, 0.4402, 0.1216], ["Mg", 0.6035, 0.7393, 0.4086], ["Mg", 0.8997, 0.3977, 0.732], ["O", 0.9586, 0.5011, 0.3917], ["O", 0.5087, 0.6928, 0.1201], ["O", 0.906, 0.3392, 0.0843], ["O", 0.6184, 0.1551, 0.6594], ["Mg", 0.6831, 0.4566, 0.8277], ["Mg", 0.7059, 0.0972, 0.9855], ["O", 0.5763, 0.578, 0.339], ["O", 0.9202, 0.6819, 0.9489], ["Mg", 0.1048, 0.8715, 0.2338], ["Mg", 0.622, 0.8166, 0.1259], ["O", 0.6505, 0.7572, 0.9498], ["Mg", 0.2635, 0.9127, 0.0748], ["O", 0.2841, 0.8863, 0.2435], ["Mg", 0.0487, 0.3245, 0.1772], ["Mg", 0.9067, 0.1164, 0.381], ["Mg", 0.3171, 0.4067, 0.5823], ["Mg", 0.8828, 0.529, 0.5522], ["Mg", 0.0716, 0.0938, 0.7857], ["Mg", 0.5747, 0.0251, 0.7467], ["O", 0.9163, 0.1269, 0.7163], ["O", 0.4248, 0.7713, 0.4325], ["O", 0.5749, 0.8653, 0.2821], ["O", 0.9736, 0.2445, 0.2977], ["Mg", 0.023, 0.8178, 0.6814], ["O", 0.2496, 0.3555, 0.9619], ["O", 0.1209, 0.4828, 0.1591], ["O", 0.8108, 0.7959, 0.7509], ["Ca", 0.8075, 0.8721, 0.9339], ["Mg", 0.5633, 0.446, 0.4373], ["O", 0.3361, 0.6089, 0.2711], ["Mg", 0.7458, 0.5532, 0.3396], ["Mg", 0.763, 0.1787, 0.7462], ["Mg", 0.0961, 0.4295, 0.4772], ["O", 0.2233, 0.3269, 0.4459], ["Mg", 0.8143, 0.2211, 0.1758], ["Mg", 0.528, 0.8816, 0.9245], ["O", 0.2044, 0.2482, 0.184], ["Mg", 0.3185, 0.1151, 0.2151], ["O", 0.6774, 0.5044, 0.0004], ["O", 0.5986, 0.979, 0.0538], ["O", 0.9561, 0.6711, 0.6064], ["O", 0.7783, 0.7039, 0.4168], ["O", 0.6378, 0.2277, 0.0656], ["O", 0.7352, 0.3614, 0.2593], ["O", 0.178, 0.7045, 0.0347], ["O", 0.594, 0.591, 0.7698], ["Mg", 0.9918, 0.5538, 0.2422], ["Ca", 0.2911, 0.7231, 0.886], ["Ca", 0.0703, 0.5477, 0.9729], ["O", 0.472, 0.106, 0.858], ["Mg", 0.9347, 0.2903, 0.9293], ["O", 0.4043, 0.582, 0.8988], ["O", 0.4597, 0.4005, 0.1335], ["Mg", 0.8485, 0.9798, 0.1902], ["Mg", 0.1576, 0.3514, 0.7969], ["Mg", 0.6012, 0.0194, 0.2296], ["O", 0.0606, 0.1103, 0.4803], ["O", 0.3787, 0.9557, 0.5744], ["O", 0.7305, 0.0319, 0.8338], ["Mg", 0.2051, 0.2077, 0.0153], ["Ca", 0.2512, 0.117, 0.5991], ["O", 0.3353, 0.7182, 0.6841], ["Mg", 0.4807, 0.5549, 0.2021], ["Mg", 0.5694, 0.3653, 0.0055], ["Mg", 0.8585, 0.9713, 0.7304], ["Mg", 0.8513, 0.3499, 0.4025], ["Mg", 0.7858, 0.6613, 0.0413]]}, "run_times": ["r²SCAN and HSE06 on the channel's crystal in our DFT code (8 atoms): 8 s on 16 vCPUs (Intel Xeon).", "melt, quench and vibrations of the glass with PET-MAD, 6 runs (130 atoms): 2,389 to 3,656 s each on 4 vCPUs (AMD EPYC).", "r²SCAN relaxation of the glass in our DFT code, 6 runs (130 atoms): 219 to 812 s each on 16 vCPUs (Intel Xeon).", "levels of the glass in our DFT code, once with HSE06 and twice with dielectric-dependent PBE0, 6 runs (130 atoms): 384 to 831 s each on 16 vCPUs (Intel Xeon).", "melt and quench of the insulator on the channel with PET-MAD, 10 runs (300 atoms): 843 to 1,859 s each on 16 vCPUs (AMD EPYC, Intel Xeon).", "r²SCAN relaxation of the stack in our DFT code, 10 runs (396 atoms): 159 to 641 s each on 16 vCPUs (Intel Xeon)."]}